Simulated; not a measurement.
{"formula": "ScNi2Sn", "space_group": "Fm-3m", "property": "Bader charges", "method": {"name": "r²SCAN, with Bader's analysis of the density", "program": "our DFT code", "known_error": "In our tests on over 100 crystals, our DFT code's and VASP's mean charges of an element differed by 0.01 e in the median, and by about 0.3 e at most, in perchlorates, where our DFT code's match a calculation with all the electrons."}, "notes": ["A Bader charge is not an oxidation state: in a salt it's usually smaller, and in an alloy it also counts how the atoms share the space.", "Our own script averages the atoms' charges, and gives any maximum of the density on a bond between two like atoms of a non-metal or metalloid to those atoms.", "Electrons between the atoms, as in an electride, count as an atom's unless the density has a maximum there.", "The values leave out spin–orbit coupling."], "structure": {"cell": {"a": 6.21}, "sites": [["Sc", "4a", 0, 0, 0], ["Ni", "8c", 0.25, 0.25, 0.25], ["Sn", "4b", 0.5, 0.5, 0.5]], "relaxed_in": "r²SCAN", "starting_structure": "a measured one from the Crystallography Open Database"}, "values": {"mean_charges_e": {"Sc": 1.51, "Ni": -0.67, "Sn": -0.17}, "mean_basin_volumes_Å3": {"Sc": 10.2, "Ni": 15.1, "Sn": 19.6}}, "ground_state": {"method": "r²SCAN", "program": "our DFT code", "energy_above_hull_meV_per_atom": 4, "magnetic_order": "none"}, "run_times": {"this_property": ["Our DFT code, r²SCAN single point with Bader charges (4 atoms, 15×15×15 k-mesh): 13 s on 4 vCPUs (Intel Xeon)."]}}